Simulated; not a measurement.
{"formula": "Sr2MnPt4Ge3", "space_group": "P-4m2", "property": "Bader charges", "method": {"name": "r²SCAN, with Bader's analysis of the density", "program": "our DFT code", "known_error": "In our tests on over 100 crystals, our DFT code's and VASP's mean charges of an element differed by 0.01 e in the median, and by about 0.3 e at most, in perchlorates, where our DFT code's match a calculation with all the electrons."}, "notes": ["Sites are numbered by element in the order of the structure's list, and are given only where an element's atoms differ by 0.05 e or more.", "A Bader charge is not an oxidation state: in a salt it's usually smaller, and in an alloy it also counts how the atoms share the space.", "Our own script averages the atoms' charges, and gives any maximum of the density on a bond between two like atoms of a non-metal or metalloid to those atoms.", "Electrons between the atoms, as in an electride, count as an atom's unless the density has a maximum there.", "The values leave out spin–orbit coupling.", "The remaining notes are on the crystal's structure and ground state.", "r²SCAN can give a metal moments that are too large, or that the real one lacks, and can choose the wrong order."], "values": {"mean_charges_e": {"Sr": 1.43, "Mn": 0.82, "Pt": -1.12, "Ge": 0.27}, "charges_of_unlike_sites_e": {"Pt1": -0.85, "Pt2": -0.86, "Pt3": -1.39, "Ge1": 0.15, "Ge2": 0.33}, "mean_basin_volumes_Å3": {"Sr": 17.6, "Mn": 13.2, "Pt": 24.8, "Ge": 16.6}}, "structure": {"cell": {"a": 4.392, "c": 10.221}, "sites": [["Sr", "2g", 0, 0.5, 0.2516], ["Mn", "1a", 0, 0, 0], ["Pt", "1c", 0.5, 0.5, 0.5], ["Pt", "1d", 0, 0, 0.5], ["Pt", "2g", 0, 0.5, 0.8699], ["Ge", "1b", 0.5, 0.5, 0], ["Ge", "2g", 0, 0.5, 0.6258]], "relaxed_in": "r²SCAN", "starting_structure": "a calculated one from the Alexandria database"}, "ground_state": {"method": "r²SCAN", "program": "our DFT code", "energy_above_hull_meV_per_atom": 42, "magnetic_order": "antiferromagnetic"}, "run_times": {"this_property": ["Our DFT code, r²SCAN single point with Bader charges (20 atoms, 243 k-points, spin-polarised): 53 s on 16 vCPUs (AMD EPYC)."]}}